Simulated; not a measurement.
{"formula": "CsPO2N2H4", "space_group": "P4_32_12", "property": "dielectric response", "method": {"name": "r²SCAN perturbation theory, at 0 K", "program": "dft"}, "notes": ["Harmonic stretches of bonds to H lie several per cent above the real ones.", "Any group that turns in the real crystal, and would add to the static permittivity, is held here in one orientation.", "The indices and the reflectance, at normal incidence, hold well below the gap and above the vibrations, and the polarisability is by Clausius and Mossotti's relation. A single permittivity is a mean over directions, and the single index and the reflectance follow from the mean electronic permittivity. The principal indices are listed lowest first, and the birefringence is their spread.", "Tensors have x along a and y in the plane of a and b, and a Born tensor is that of the atom at its site's listed position, with a row for each direction of the field. An element's sites are numbered in the structure's order.", "The listed frequencies are harmonic, at Γ and transverse, with each degenerate set given once. Stability away from Γ wasn't calculated.", "The static permittivity is for a cell that keeps its shape, so it leaves out any part from a piezoelectric strain.", "The remaining notes are on the crystal's structure and ground state.", "The gap in r²SCAN is typically 20 to 30% too narrow, by our tests."], "values": {"static_permittivity": 5.51, "electronic_permittivity": 2.57, "ionic_permittivity": 2.95, "refractive_index": 1.6, "principal_refractive_indices": [1.595, 1.605, 1.605], "birefringence": 0.01, "reflectance_below_the_gap": 0.054, "electronic_polarisability_Å3_per_formula_unit": 9.93, "static_permittivity_tensor": [[4.94, 0, 0], [0, 4.94, 0], [0, 0, 6.67]], "electronic_permittivity_tensor": [[2.58, 0, 0], [0, 2.58, 0], [0, 0, 2.54]], "born_charges_e": [{"site": "Cs", "mean": 1.35, "tensor": [[1.35, -0.02, 0.01], [-0.02, 1.35, -0.01], [0.01, -0.01, 1.34]]}, {"site": "P", "mean": 2.98, "tensor": [[2.92, -0.1, 0], [-0.1, 2.92, 0], [-0.05, 0.05, 3.1]]}, {"site": "O", "mean": -1.57, "tensor": [[-2.04, -0.17, -0.41], [-0.1, -1.29, -0.03], [-0.3, -0.06, -1.38]]}, {"site": "N", "mean": -1.32, "tensor": [[-1.22, 0.04, -0.03], [0.01, -1.24, -0.38], [-0.06, -0.36, -1.51]]}, {"site": "H1", "mean": 0.35, "tensor": [[0.51, -0.09, -0.04], [-0.02, 0.33, -0.06], [-0.01, -0.07, 0.22]]}, {"site": "H2", "mean": 0.38, "tensor": [[0.51, -0.07, -0.17], [0.01, 0.16, 0.04], [-0.18, 0.12, 0.45]]}], "infrared_active_frequencies_cm-1": [41, 49, 58, 73, 86, 100, 102, 111, 134, 136, 146, 166, 176, 351, 366, 427, 428, 482, 494, 516, 574, 683, 689, 756, 785, 806, 829, 842, 879, 1003, 1047, 1057, 1061, 1208, 1228, 1623, 1625, 1633, 3356, 3380, 3390, 3469, 3470, 3473], "permittivity_that_each_adds": [0.02, 0.0, 0.0, 0.93, 0.11, 0.86, 0.06, 0.0, 0.06, 0.05, 0.15, 0.04, 0.04, 0.01, 0.0, 0.01, 0.0, 0.06, 0.08, 0.02, 0.01, 0.02, 0.0, 0.02, 0.13, 0.05, 0.02, 0.03, 0.0, 0.0, 0.05, 0.0, 0.01, 0.02, 0.04, 0.0, 0.0, 0.0, 0.01, 0.0, 0.0, 0.0, 0.0, 0.01], "other_optical_frequencies_cm-1": [28, 31, 44, 59, 91, 97, 104, 112, 138, 140, 145, 152, 343, 348, 371, 372, 428, 474, 489, 520, 568, 580, 674, 754, 765, 782, 853, 861, 873, 1001, 1005, 1049, 1051, 1058, 1230, 1627, 1632, 1635, 3355, 3357, 3393, 3469, 3470, 3472], "highest_polar_longitudinal_frequency_cm-1": 3480}, "structure": {"cell": {"a": 5.603, "c": 15.452}, "sites": [["Cs", "4a", 0.1421, 0.1421, 0], ["P", "4a", 0.6015, 0.6015, 0], ["O", "8b", 0.1354, 0.1458, 0.7931], ["N", "8b", 0.1344, 0.691, 0.1717], ["H", "8b", 0.0173, 0.3726, 0.441], ["H", "8b", 0.2139, 0.2177, 0.6136]], "relaxed_in": "r²SCAN", "starting_structure": "a calculated one from the Materials Project"}, "ground_state": {"method": "r²SCAN", "program": "dft", "energy_above_hull_meV_per_atom": 0, "magnetic_order": "none"}, "notes_on_the_results": {"notes": ["Of the 2.95 that the ions add to the mean permittivity, 0.93 comes from the vibration at 73 cm⁻¹ (kinetic energy 41% Cs, 22% O, 20% P and 16% N) and 0.86 from that at 100 cm⁻¹ (34% Cs, 24% O, 21% P and 19% N). The polar vibrations' mean frequency, weighted by what each adds and taken over inverse squares, is 99 cm⁻¹. That leaves out those under 73 cm⁻¹, which together add only 0.03.", "The lowest optical vibration's kinetic energy is 63% Cs, 14% O, 12% P and 10% N, and the highest one's 91% H."], "on_the_method": {"known_error": "In our tests against measurements, in r²SCAN, electronic permittivities of main-group and closed-shell compounds were typically 4% too high (65 crystals), and static ones under 20 were 4% off (85, mostly measured at room temperature), but no tested crystal was molecular or hydrogen-bonded."}}, "run_times": {"this_property": ["r²SCAN DFPT Γ-point phonons, permittivity and Born charges with their ground state (40 atoms, 16 k-points, further k-points of its own for the field's response): 2.2 min on 4 vCPUs (Intel Xeon 6975P-C)."]}}